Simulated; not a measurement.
{"formula": "NpNbO4", "space_group": "C2/c", "property": "electric field gradients and quadrupole couplings", "method": {"name": "r²SCAN+U (U = 1 eV on Np)", "program": "dft", "known_error": "In our tests on 74 crystals, none a known magnet or with a U, 83 quadrupole couplings lay typically 10% from the measured ones, but small ones can be far off, and in four salts with nearly degenerate d orbitals Fe's Mössbauer splittings were mostly 1.6 to 3 times too large."}, "notes": ["The gradients are for atoms at rest. Vzz is the tensor's principal value of largest size. A coupling is the size of eQVzz/h, for the isotope's tabulated quadrupole moment Q (Stone, IAEA, INDC(NDS)-0833, 2021). A site's number counts its element's sites in the structure's order.", "Spin–orbit coupling is left out, which can move the gradients at and beside Np. In our tests it moved some heavy elements' by next to nothing, and Bi's in Bi₂Se₃ by over half.", "The gradients are those of the magnetic state, whose order, uneven filling of the orbitals or slight distortion can give a site a gradient or an asymmetry that the structure's symmetry forbids. Where it makes a site's atoms differ, the largest is given. An NQR line leaves out the hyperfine field of that order, which would split it.", "The remaining notes are on the crystal's structure and ground state.", "The ground state's moments on neptunium are the spins alone, without the orbital moments that spin–orbit coupling brings. The real moments on neptunium, and their order, may be quite different, or they may vanish.", "With spin–orbit coupling a gap in r²SCAN+U is usually too narrow, so it needn't be nearer the real one than the gap without.", "r²SCAN+U can choose the wrong magnetic order, or give one to a crystal that really has none."], "caution": "The crystal's structure or ground state is in some doubt; see the notes after the results.", "values": {"sites": {"Np": {"Vzz_1e21_V_per_m2": null}, "Nb": {"Vzz_1e21_V_per_m2": -10.6, "asymmetry": 0.09, "Vzz_axis": "at 71° to its shortest bond (to O)", "isotope": "93Nb", "quadrupole_coupling_size_MHz": 81.9, "highest_NQR_line_MHz": 13.6}, "O1": {"Vzz_1e21_V_per_m2": -1.26, "asymmetry": 0.78, "isotope": "17O", "quadrupole_coupling_size_MHz": 0.782, "highest_NQR_line_MHz": 0.215}, "O2": {"Vzz_1e21_V_per_m2": -2.01, "asymmetry": 0.59, "isotope": "17O", "quadrupole_coupling_size_MHz": 1.24, "highest_NQR_line_MHz": 0.352}}}, "structure": {"cell": {"a": 7.256, "b": 11.372, "c": 5.171, "beta": 130.76}, "sites": [["Np", "4e", 0, 0.1313, 0.25], ["Nb", "4e", 0, 0.6028, 0.25], ["O", "8f", 0.1507, 0.2932, 0.6606], ["O", "8f", 0.2375, 0.4676, 0.1922]], "relaxed_in": "r²SCAN+U (U = 1 eV on Np)", "starting_structure": "a calculated one, made by putting other elements into a structure from the Materials Project or the Crystallography Open Database and relaxing it with the learned potential PET-OMat"}, "ground_state": {"method": "r²SCAN+U", "program": "dft", "energy_above_hull_meV_per_atom": 0, "magnetic_order": "antiferromagnetic"}, "notes_on_the_results": {"notes": ["In 10²¹ V/m², Vzz comes out as +17.7 (asymmetry 0.44) at Np. That isn't given as a value, since the f shell may be partly filled, and this calculation can't be relied on for which of its orbitals are filled.", "By Löwdin's projections, Nb's d orbitals hold 3.09 electrons, and dxy + dx²−y² − (dxz + dyz)/2 − dz² is −0.05, with z along the axis of Vzz. These counts move charge from anions to cations, so they compare only between sites with like neighbours, and to about 0.03 electron. A positive imbalance makes Vzz more positive, but uneven p orbitals, which aren't counted, often outweigh it.", "The remaining notes are on the crystal's structure and ground state.", "The electrons with a U may settle in several states, and this is the lowest that a search found in this cell."]}, "run_times": {"this_property": ["r²SCAN+U single point with electric field gradients (24 atoms, 112 k-points, spin-polarised): 82 s on 16 vCPUs (Intel Xeon).", "r²SCAN+U single point (24 atoms, 112 k-points, spin-polarised): 60 s on 16 vCPUs (Intel Xeon).", "Together these used 38 vCPU-minutes."]}}